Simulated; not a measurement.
{"formula": "VCoRuRh", "space_group": "Pmmm", "property": "electric field gradients and quadrupole couplings", "method": {"name": "r²SCAN", "program": "dft", "known_error": "In our tests on 74 crystals, none a known magnet or with a U, 83 quadrupole couplings lay typically 10% from the measured ones, but small ones can be far off, and in four salts with nearly degenerate d orbitals Fe's Mössbauer splittings were mostly 1.6 to 3 times too large."}, "notes": ["The gradients are for atoms at rest. Vzz is the tensor's principal value of largest size. A coupling is the size of eQVzz/h, for the isotope's tabulated quadrupole moment Q (Stone, IAEA, INDC(NDS)-0833, 2021).", "The gradients are those of the magnetic state, whose order, uneven filling of the orbitals or slight distortion can give a site a gradient or an asymmetry that the structure's symmetry forbids. Where it makes a site's atoms differ, the largest is given. An NQR line leaves out the hyperfine field of that order, which would split it.", "The remaining notes are on the crystal's structure and ground state.", "r²SCAN puts the magnetic metals Cr, Fe and Co too low in energy beside many of their compounds, so one that has been made can seem unstable, most of all where that element is among its competing phases.", "r²SCAN can give a metal moments that are too large, or that the real one lacks, and can choose the wrong order."], "caution": "Some of these results are doubtful; see the notes after them.", "structure": {"cell": {"a": 3.545, "b": 3.793, "c": 3.779}, "sites": [["V", "1a", 0, 0, 0], ["Co", "1g", 0, 0.5, 0.5], ["Ru", "1f", 0.5, 0.5, 0], ["Rh", "1d", 0.5, 0, 0.5]], "relaxed_in": "r²SCAN", "starting_structure": "a calculated one from the Alexandria database"}, "values": {"sites": {"V": {"Vzz_1e21_V_per_m2": 0.85, "asymmetry": 0.0, "Vzz_axis": "along c", "isotope": "51V", "quadrupole_coupling_size_MHz": 1.07, "highest_NQR_line_MHz": 0.23}, "Co": {"Vzz_1e21_V_per_m2": -1.74, "asymmetry": 0.91, "isotope": "59Co", "quadrupole_coupling_size_MHz": 17.7, "highest_NQR_line_MHz": 3.45}, "Ru": {"Vzz_1e21_V_per_m2": 3.08, "asymmetry": 0.95, "isotope": "101Ru", "quadrupole_coupling_size_MHz": 34.2, "highest_NQR_line_MHz": 9.12}, "Rh": {"Vzz_1e21_V_per_m2": -5.35, "asymmetry": 0.68}}}, "ground_state": {"method": "r²SCAN", "program": "dft", "energy_above_hull_meV_per_atom": 81, "magnetic_order": "antiferromagnetic"}, "notes_on_the_results": {"notes": ["By Löwdin's projections, V's d orbitals hold 3.85 electrons, and dxy + dx²−y² − (dxz + dyz)/2 − dz² is +0.05, with z along the axis of Vzz. These counts move charge from anions to cations, so they compare only between sites with like neighbours, and to about 0.03 electron. A positive imbalance makes Vzz more positive, but uneven p orbitals, which aren't counted, often outweigh it.", "At Co, Ru and Rh, a coarser mesh of k-points may change the gradient by up to a quarter, or by 0.04 × 10²¹ V/m² where it is small.", "Where the asymmetry is near 1, Vzz's sign and axis say little."]}, "run_times": {"this_property": ["r²SCAN single point with electric field gradients, 2 runs (8 atoms, spin-polarised): 43 s (1,728 k-points) and 89 s (3,808 k-points) on 16 vCPUs (AMD EPYC).", "r²SCAN single point (8 atoms, 2,028 k-points, spin-polarised): 57 s on 16 vCPUs (AMD EPYC).", "Together these used 50 vCPU-minutes."]}}